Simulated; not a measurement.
{"formula": "Sr2CoO3Cl", "space_group": "P2_1/m", "property": "infrared spectrum", "method": {"name": "r²SCAN+U (U = 2.3 eV on Co), from the harmonic vibrations at Γ and the Born charges, with those charges from Berry phases, and with the electronic permittivity in HSE06", "program": "dft", "known_error": "In our tests of r²SCAN on 200 measured infrared and Raman lines of 41 crystals, half of the frequencies were within 1.6% and nine in ten within 7%, soft ones worst, but no intensity was compared with a measurement; none of those tests was on a magnet."}, "notes": ["In our tests HSE06's electronic permittivity was 5% below the measured one in MnO, and 7 to 25% below PBEsol+U's in four oxides.", "By symmetry, the optical modes are 14Ag + 7Bg, seen in Raman spectra alone; and 6Au + 12Bu, seen in infrared spectra alone.", "Only a few kinds of bond are examined in naming a mode's motion, so it may also stretch others.", "The magnetic order has less symmetry than the atoms, and the modes are averaged over its domains, so any splitting that it causes is left out.", "The lines are at their harmonic, transverse frequencies. Stability away from Γ wasn't calculated. Intensities are areas, averaged over directions and for a mole of the formula as it's written. A relative one has the largest as 100, and is null where symmetry forbids the line. Brackets give the direction of the field that is absorbed. Only the main shares of the kinetic energy are given.", "The remaining notes are on the crystal's structure and ground state.", "A real form can lie above another if it is made at high pressure or temperature. DFT can also misrank two forms, as r²SCAN puts rutile above anatase, and hcp Co above bcc.", "In our tests on oxides, the gap in r²SCAN with a U missed measured ones by 0.5 eV on average, and was about as often too wide as too narrow.", "r²SCAN+U can choose the wrong magnetic order, or give one to a crystal that really has none.", "With a U, an order of the d orbitals can distort a crystal far more than it really does."], "caution": "Some of these results are doubtful; see the notes after them.", "values": {"infrared_active_lines": 18, "strongest_line_cm-1": 332, "its_intensity_km_per_mol": 796, "total_intensity_km_per_mol": 4658, "highest_polar_longitudinal_frequency_cm-1": 666, "lines": [{"frequency_cm-1": 54, "symmetry": "Ag", "relative_intensity": null, "raman_active": true, "kinetic_energy": "Sr 60%, Co 20%"}, {"frequency_cm-1": 54, "symmetry": "Bg", "relative_intensity": null, "raman_active": true, "kinetic_energy": "Sr 59%, Co 21%"}, {"frequency_cm-1": 87, "symmetry": "Au (∥ b)", "relative_intensity": 0, "raman_active": false, "kinetic_energy": "Sr 77%, Cl 19%"}, {"frequency_cm-1": 91, "symmetry": "Bu (⊥ b)", "relative_intensity": 1, "raman_active": false, "kinetic_energy": "Sr 76%, Cl 21%"}, {"frequency_cm-1": 97, "symmetry": "Ag", "relative_intensity": null, "raman_active": true, "kinetic_energy": "Sr 55%, Co 16%, Cl 15%"}, {"frequency_cm-1": 106, "symmetry": "Bg", "relative_intensity": null, "raman_active": true, "kinetic_energy": "Sr 90%"}, {"frequency_cm-1": 107, "symmetry": "Ag", "relative_intensity": null, "raman_active": true, "kinetic_energy": "Sr 88%"}, {"frequency_cm-1": 121, "symmetry": "Bu (⊥ b)", "relative_intensity": 17, "raman_active": false, "kinetic_energy": "Cl 73%, Sr 21%"}, {"frequency_cm-1": 139, "symmetry": "Ag", "relative_intensity": null, "raman_active": true, "kinetic_energy": "Sr 58%, Co 37%"}, {"frequency_cm-1": 154, "symmetry": "Au (∥ b)", "relative_intensity": 21, "raman_active": false, "kinetic_energy": "O 47%, Sr 22%, Cl 16%"}, {"frequency_cm-1": 155, "symmetry": "Bu (⊥ b)", "relative_intensity": 13, "raman_active": false, "kinetic_energy": "O 36%, Sr 25%, Co 22%"}, {"frequency_cm-1": 164, "symmetry": "Ag", "relative_intensity": null, "raman_active": true, "kinetic_energy": "O 35%, Co 33%, Sr 23%"}, {"frequency_cm-1": 166, "symmetry": "Bg", "relative_intensity": null, "raman_active": true, "kinetic_energy": "O 34%, Co 32%, Sr 20%"}, {"frequency_cm-1": 171, "symmetry": "Au (∥ b)", "relative_intensity": 36, "raman_active": false, "kinetic_energy": "Cl 46%, O 31%, Sr 20%"}, {"frequency_cm-1": 171, "symmetry": "Bu (⊥ b)", "relative_intensity": 27, "raman_active": false, "kinetic_energy": "Sr 80%"}, {"frequency_cm-1": 175, "symmetry": "Bu (⊥ b)", "relative_intensity": 24, "raman_active": false, "kinetic_energy": "Cl 48%, Sr 38%"}, {"frequency_cm-1": 181, "symmetry": "Ag", "relative_intensity": null, "raman_active": true, "kinetic_energy": "Cl 46%, Sr 28%, Co 19%"}, {"frequency_cm-1": 184, "symmetry": "Bu (⊥ b)", "relative_intensity": 3, "raman_active": false, "kinetic_energy": "Co 54%, Sr 35%"}, {"frequency_cm-1": 192, "symmetry": "Ag", "relative_intensity": null, "raman_active": true, "kinetic_energy": "Cl 74%, Sr 24%"}, {"frequency_cm-1": 194, "symmetry": "Bg", "relative_intensity": null, "raman_active": true, "kinetic_energy": "Cl 68%, Sr 21%"}, {"frequency_cm-1": 197, "symmetry": "Au (∥ b)", "relative_intensity": 0, "raman_active": false, "kinetic_energy": "Co 36%, O 32%, Sr 25%"}, {"frequency_cm-1": 216, "symmetry": "Bg", "relative_intensity": null, "raman_active": true, "kinetic_energy": "O 69%, Co 19%"}, {"frequency_cm-1": 218, "symmetry": "Ag", "relative_intensity": null, "raman_active": true, "kinetic_energy": "Sr 50%, Cl 38%"}, {"frequency_cm-1": 223, "symmetry": "Bu (⊥ b)", "relative_intensity": 6, "raman_active": false, "kinetic_energy": "O 58%, Co 32%"}, {"frequency_cm-1": 244, "symmetry": "Ag", "relative_intensity": null, "raman_active": true, "kinetic_energy": "O 73%, Co 21%"}, {"frequency_cm-1": 275, "symmetry": "Ag", "relative_intensity": null, "raman_active": true, "kinetic_energy": "O 98%"}, {"frequency_cm-1": 275, "symmetry": "Bu (⊥ b)", "relative_intensity": 10, "raman_active": false, "kinetic_energy": "O 98%"}, {"frequency_cm-1": 332, "symmetry": "Au (∥ b)", "relative_intensity": 100, "raman_active": false, "kinetic_energy": "O 74%, Co 25%"}, {"frequency_cm-1": 332, "symmetry": "Bg", "relative_intensity": null, "raman_active": true, "kinetic_energy": "O 75%, Co 24%"}, {"frequency_cm-1": 343, "symmetry": "Bu (⊥ b)", "relative_intensity": 87, "raman_active": false, "kinetic_energy": "O 82%, Co 18%"}, {"frequency_cm-1": 344, "symmetry": "Ag", "relative_intensity": null, "raman_active": true, "kinetic_energy": "O 82%, Co 17%"}, {"frequency_cm-1": 383, "symmetry": "Bu (⊥ b)", "relative_intensity": 65, "raman_active": false, "kinetic_energy": "O 81%"}, {"frequency_cm-1": 450, "symmetry": "Ag", "relative_intensity": null, "raman_active": true, "kinetic_energy": "O 87%"}, {"frequency_cm-1": 488, "symmetry": "Au (∥ b)", "relative_intensity": 53, "raman_active": false, "kinetic_energy": "O 98%", "motion": "stretches Co–O"}, {"frequency_cm-1": 488, "symmetry": "Bg", "relative_intensity": null, "raman_active": true, "kinetic_energy": "O 98%", "motion": "stretches Co–O"}, {"frequency_cm-1": 515, "symmetry": "Bu (⊥ b)", "relative_intensity": 74, "raman_active": false, "kinetic_energy": "O 95%", "motion": "stretches Co–O"}, {"frequency_cm-1": 516, "symmetry": "Ag", "relative_intensity": null, "raman_active": true, "kinetic_energy": "O 95%", "motion": "stretches Co–O"}, {"frequency_cm-1": 616, "symmetry": "Bu (⊥ b)", "relative_intensity": 47, "raman_active": false, "kinetic_energy": "O 92%", "motion": "stretches Co–O"}, {"frequency_cm-1": 620, "symmetry": "Ag", "relative_intensity": null, "raman_active": true, "kinetic_energy": "O 89%", "motion": "stretches Co–O"}]}, "structure": {"cell": {"a": 3.866, "b": 3.973, "c": 14.305, "beta": 90.62}, "sites": [["Sr", "2e", 0.2423, 0.25, 0.342], ["Sr", "2e", 0.2432, 0.25, 0.0987], ["Co", "2e", 0.2637, 0.25, 0.797], ["O", "2e", 0.2387, 0.25, 0.9258], ["O", "2e", 0.7365, 0.25, 0.2252], ["O", "2e", 0.7548, 0.25, 0.7702], ["Cl", "2e", 0.2532, 0.25, 0.5771]], "relaxed_in": "r²SCAN+U (U = 2.3 eV on Co)", "starting_structure": "a measured one from the Crystallography Open Database"}, "ground_state": {"method": "r²SCAN+U", "program": "dft", "energy_above_hull_meV_per_atom": 7, "magnetic_order": "antiferromagnetic"}, "notes_on_the_results": {"notes": ["The second strongest line, at 343 cm⁻¹, is 87% as strong as the strongest, so a small error could make them change places.", "The Born charges, as means over directions and each element's atoms, are 2.40 for Sr, 3.61 for Co, −2.35 for O and −1.36 for Cl. A line's dipole needn't follow from the mean Born charges, since their principal values run from 1.97 to 2.97 for Sr, from 2.73 to 4.16 for Co and from −3.83 to −1.64 for O.", "The remaining notes are on the crystal's structure and ground state.", "The crystal's relaxation began in space group P4/nmm with 14 atoms in the primitive cell, and didn't keep that symmetry.", "The crystal lies 7 meV per atom above another structure of this formula, one from our own calculations in space group Ibca."]}, "run_times": {"this_property": ["r²SCAN+U finite-difference Γ-point phonons with their ground state (28 atoms, 32 k-points, spin-polarised): 37 min on 16 vCPUs (Intel Xeon).", "r²SCAN+U single point with Berry-phase polarisation, 43 runs (28 atoms, 72 k-points, spin-polarised): 31 s to 4.2 min each on 16 vCPUs, summing to 63 min.", "HSE06 single point (28 atoms, 12 k-points, spin-polarised): 16 min on 16 vCPUs (AMD EPYC).", "HSE06 DFPT permittivity and Born charges with their ground state (28 atoms, 12 k-points, further k-points of its own for the field's response, spin-polarised): 19 min on 32 vCPUs (Intel Xeon).", "Together these used 41 vCPU-hours."]}}